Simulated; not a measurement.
{"formula": "RuPd2Pt9", "space_group": "P4/mmm", "property": "orbital make-up of the electronic states", "method": {"name": "r²SCAN, with Löwdin's projections of the states", "program": "our DFT code", "known_error": "In our tests on 61 crystals, our DFT code and VASP agreed within 0.05 eV on a centre and 1 point on a share nine times in ten, but another choice of orbitals often changes a share by 10 to 60% of itself, and typically moves a centre by 0.1 eV, or by 0.3 for an early metal's d and 0.7 for a metal's p."}, "notes": ["Our DFT code projects the states on free atoms' orbitals, made orthogonal by Löwdin's method, and our own script averages over energy, so counts and shares are approximate.", "A shell's centre is the mean energy of the middle 80% of its filled states, over all its element's atoms, and its marks are the means around their 10% and 90% points. Its count includes its share of the bonds, so a formally empty shell has one too.", "Energies are from the Fermi level, and states are counted down to −12 eV. A shell may have gaps between its marks, so its centre is a mean and needn't be a level. Weight in a distant band can pull a mark far out, and the centre too.", "Densities of states are of both spins, and are converged to about 5%, except beside narrow peaks and in dips. Those at the Fermi level are averaged over about 0.1 eV, so beside a steep edge they take in its tail.", "The rest of the states lies in shells that aren't named, such as most elements' outer s, or in no orbital, as between the atoms. Most metals' empty p shells aren't projected on, so their neighbours' counts and shares take in part of that weight.", "These states are calculated without spin–orbit coupling, which would split Pt 5d.", "The remaining notes are on the crystal's structure and ground state.", "The magnetic orders were compared without spin–orbit coupling, which is strong on Ru, and can change which is lowest.", "r²SCAN can give a metal moments that are too large, or that the real one lacks, and can choose the wrong order."], "values": {"filled_shells": {"Ru 4d": {"electrons_per_atom": 7.0, "centre_eV": -3.2, "lower_mark_eV": -6.3, "upper_mark_eV": -0.6}, "Pd 4d": {"electrons_per_atom": 9.2, "centre_eV": -2.82, "lower_mark_eV": -5.5, "upper_mark_eV": -0.6}, "Pt 5d": {"electrons_per_atom": 8.9, "centre_eV": -3.46, "lower_mark_eV": -6.0, "upper_mark_eV": -0.7}}, "states_at_the_fermi_level_per_eV_per_atom": 1.45, "mean_states_per_eV_per_atom_in_ranges_from_the_fermi_level": {"−1.5 to 0 eV": 1.29, "−0.3 to 0 eV": 1.55, "0 to 0.3 eV": 1.2, "0 to 1.5 eV": 0.65}, "shares_at_the_fermi_level_percent": {"Pt 5d": 73, "Pd 4d": 14, "Ru 4d": 8, "the rest": 5}, "states_at_the_fermi_level_per_eV_per_atom_of_its_element": {"Ru 4d": 1.32, "Pd 4d": 1.25, "Pt 5d": 1.42}}, "structure": {"cell": {"a": 3.923, "c": 11.784}, "sites": [["Ru", "1a", 0, 0, 0], ["Pd", "2g", 0, 0, 0.3313], ["Pt", "1c", 0.5, 0.5, 0], ["Pt", "2e", 0, 0.5, 0.5], ["Pt", "2h", 0.5, 0.5, 0.333], ["Pt", "4i", 0, 0.5, 0.1636]], "relaxed_in": "r²SCAN", "starting_structure": "a calculated one from the Alexandria database"}, "ground_state": {"method": "r²SCAN", "program": "our DFT code", "energy_above_hull_meV_per_atom": 9, "magnetic_order": "antiferromagnetic"}, "notes_on_the_results": {"notes": ["Within 1.5 eV of the Fermi level the density of states, per eV and atom and averaged over about 0.1 eV, is highest (1.57) at −0.15 eV. Within 1.5 eV of the Fermi level it is lowest (0.27) at the upper end of that range."]}, "run_times": {"this_property": ["Our DFT code, r²SCAN single point with density of states (24 atoms, 135 k-points, 918-point k-mesh for the density of states, spin-polarised): 2.4 min on 16 vCPUs (AMD EPYC)."]}}